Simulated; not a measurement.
{"film": "amorphous Ga–Zn oxide (Ga:Zn = 1:1)", "defect": "two H in an oxygen vacancy", "method": "Plane-wave PAW DFT in VASP 6.6.1, with the potentials In_d, Ga_d_GW, Zn, O and H, at 450 eV, in a periodic amorphous cell of about 72 metal atoms, made self-consistent at the one k-point (¼, ¼, ¼). Each run begins with a rough one in PBEsol, which in a charged cell gives a BRMIX warning, as it starts from neutral atoms. Every run is a single point at a structure that r²SCAN relaxed in our DFT code, in a cell that a learned potential had quenched. A defect's structure is a minimum from a search about one site. It needn't be the lowest there, nor its charge the stable one. The cell has one defect for about 100 O, and a uniform background cancels any charge. Its O are matched to the perfect film's by the least movement, which also names any vacant site, and a distance from the defect is from the nearest of that site and its H. r²SCAN and LAK are meta-GGAs, and HSE06 is a screened hybrid. A shift is a core electron's binding energy, as XPS sees it, less its element's mean in the perfect cell. An initial-state shift has no hole, and is that of the depth of r²SCAN's 1s level, for the metals too. A shift with the hole comes from the cost in total energy of taking an electron from one atom's O 1s, In 3d, Ga 2p or Zn 2p shell and out of the cell, while the valence electrons relax, without spin, and the atoms and the other core electrons are held. That cost less the 1s level's depth is set against its mean over eight O, or two atoms of that metal, drawn at random from the perfect cell, and the difference is added to the initial-state shift. A defect's cell is aligned with the perfect one on the levels of the half of the atoms that lie furthest from the defect. The atoms described are any hydroxyl's O, the nearest metal to any H on metal and, where electrons are trapped, the nearby metal or pair of metals whose spheres gain most s electrons in r²SCAN. Beside an H, those must also match the metals that hold the electrons in our DFT code. If that leaves no O or no metal, the most changed one is added, which is that within 4 Å whose 1s level the defect moves most, up or down. In, Ga and Zn count as bonded to O within 2.65, 2.35 and 2.5 Å, and to H within 2.45, 2.2 and 2.25, and H to O within 1.3.", "film's_making": "The film is modelled by 8 cubic, periodic and stoichiometric cells of 162 atoms, with no surface and no hydrogen of their own. A learned potential cooled each from a melt, at 10 K/ps from 1,900 to 700 K, at no pressure. r²SCAN relaxed the cells to zero pressure, though a cube keeps a shear stress of about 1 GPa, and aged them: it put a vacancy (neutral, and +2) or a proton at each O, or a hydride beside each metal atom, relaxed, undid that and relaxed again, and kept any form that was over 0.04 eV lower with no O–O or metal–metal bond. A wider search can still find lower ones. A sputtered or ALD film isn't made so, and its structure may differ.", "known_errors": "An initial-state shift can have the wrong sign beside a defect: in our first 450 or so defects, r²SCAN's hole added 0.4 to 1.0 eV at a hydroxyl, and took 0.3 to 1.0 eV from a metal with trapped electrons, 0.2 ± 0.1 from a hydride's metal and 0.1 ± 0.2 from an O beside a vacancy. Beside a charged defect that was alone, with no free carriers, the shifts would be roughly 0.2 eV higher for each positive charge and lower for each negative one, which can be 100% of them, and that isn't added. The few drawn atoms leave the zero of the shifts with a hole unsure by about 0.04 eV, or 8% of a shift of 0.5 eV. In five defects' cells, a cutoff of 600 eV or four k-points moved r²SCAN's shifts by at most 0.01 eV, or 2% of their mean size. Between gases, such shifts were within about 5% of those of PySCF with all electrons, though each metal had only two or three gases. No larger cell was tried, and no second code has repeated a film.", "lab_check": "Against hydroxyls' measured O 1s shifts in eight crystalline hydroxides and oxyhydroxides, r²SCAN's were 14% (0.16 eV) off on average, mostly too small, which passes our bar of 25%. LAK's and HSE06's were 12% off. In amorphous InGaZnO₄, ZnGa₂O₄ and ZnAl₂O₄, seven separations of O 1s from a metal's line, less the same in that metal's own oxide, were 92% (0.23 eV) off in r²SCAN, which misses that bar, though the sources themselves scatter by 0.1 to 0.3 eV. The shifts of metal–metal bonds in GaSe and InSe had the right sign and were 33% too small, but are too few for a test. No shift at a vacancy or a hydride was checked.", "series": "XPS shifts: pairs of H in oxygen vacancies in amorphous Ga–Zn oxide (Ga:Zn = 1:1)", "cell": {"name": "cell 4, site 72", "atoms_with_no_defect": "Ga36 Zn36 O90", "side_Å": 12.64, "film's_density_g/cm³": 5.17}, "charge": "0", "hydrogen_is": "two H on metals", "metals_about_the_vacant_site_in_the_perfect_film": "Ga2Zn", "atoms_within_4_Å_of_the_defect_or_described_below,_by_their_numbers_in_this_cell,_xyz_in_Å": "the vacant site: 0.29 -0.04 -0.25; H 161: 0.00 0.00 0.00; H 162: 1.72 -0.84 -1.07; Zn 39: 1.82 0.35 -2.12; Ga 13: -1.26 0.70 -0.71; Ga 19: 1.68 -0.83 0.79; Zn 62: -1.17 -1.17 1.56; O 142: 2.18 -2.55 0.56; O 120: 0.08 1.13 -2.38; O 98: -2.37 0.08 0.68; O 110: 0.62 -0.81 2.32; Zn 44: 3.60 -2.70 -0.78; O 124: 2.75 0.63 1.04; O 79: 4.53 -0.97 -0.72; Zn 42: 0.82 -3.48 -0.41; Ga 15: 4.05 0.70 -0.27; O 106: 3.24 1.69 -1.67; O 133: 3.03 -0.07 -3.73; O 73: -1.62 2.50 -0.89; O 109: 2.96 -2.93 -3.03; O 130: -2.26 -0.09 -2.15; O 138: -0.63 -3.01 1.02; O 159: -0.05 -3.49 -2.08; Ga 1: -0.89 -0.03 -3.45; O 128: 1.31 3.24 -0.07; O 157: 0.29 -1.25 -4.21; Zn 37: 1.03 -3.09 -3.67; Zn 68: 2.03 2.45 1.51; O 145: 0.74 2.11 2.96; Ga 9: 1.09 0.42 3.62; Ga 0: -0.51 3.10 -2.39; O 141: 2.66 -4.64 -1.05", "about_this_form": ["The film doesn't go back once this defect is undone, so its changes include a lasting rearrangement."], "atoms": [{"line": "O 1s of atom 128", "is": "the most changed O within 4 Å", "neighbours_(and_how_many_O_each_metal_has)": "Ga at 1.82 Å (4 O), Zn at 1.91 Å (4 O), Zn at 1.98 Å (4 O)", "from_the_defect_Å": 3.44, "in_the_perfect_film": "Ga at 1.84 Å (4 O), Zn at 1.98 Å (4 O), Zn at 2.02 Å (4 O), Zn at 2.32 Å (5 O)", "moved_from_there_Å": 0.19, "initial-state_shift_in_r²SCAN_eV": -0.5, "of_which_the_change_from_the_perfect_film_eV": -0.58, "shift_with_the_hole_eV": {"r²SCAN": -0.48, "LAK": -0.48, "HSE06": -0.52}}, {"line": "Ga 2p of atom 13", "is": "the nearest metal to an H on metal", "neighbours": "O at 1.85, 1.88, 1.92 and 2.19 Å; H at 1.61 Å; nearest metal Ga at 2.86 Å", "from_the_defect_Å": 1.61, "in_the_perfect_film": "O at 1.84, 1.85, 1.85 and 1.89 Å; nearest metal Zn at 2.84 Å", "moved_from_there_Å": 0.08, "initial-state_shift_in_r²SCAN_eV": 0.2, "of_which_the_change_from_the_perfect_film_eV": 0.08, "shift_with_the_hole_eV": {"r²SCAN": 0.04, "LAK": 0.06, "HSE06": 0.02}}, {"line": "Zn 2p of atom 39", "is": "the nearest metal to an H on metal", "neighbours": "O at 1.92, 2.00 and 2.06 Å; H at 1.59 Å; nearest metal Ga at 2.83 Å", "from_the_defect_Å": 1.59, "in_the_perfect_film": "O at 1.92, 1.94, 1.97 and 2.02 Å; nearest metal Zn at 2.82 Å", "moved_from_there_Å": 1.44, "initial-state_shift_in_r²SCAN_eV": 0.86, "of_which_the_change_from_the_perfect_film_eV": 0.6, "shift_with_the_hole_eV": {"r²SCAN": 0.49, "LAK": 0.47, "HSE06": 0.46}}], "other_atoms_within_4_Å": {"columns": "the atom (and its neighbours), its distance from the defect in Å, its initial-state shift in r²SCAN, and the change in that from the perfect film, in eV", "rows": ["Ga 19 (3 O and 2 H, was 4 O) 1.87 0.34 0.51", "Zn 62 (4 O) 2.27 0.39 -0.04", "O 142 (GaZn2) 2.40 -0.28 0.05", "O 120 (Ga3Zn, was Ga2Zn) 2.44 0.39 0.49", "O 98 (Ga2Zn) 2.47 -0.01 -0.18", "O 110 (Ga2Zn) 2.53 0.04 -0.03", "Zn 44 (5 O) 2.66 0.03 0.15", "O 124 (Ga2Zn) 2.78 0.11 -0.11", "O 79 (GaZn2) 2.84 -0.57 0.00", "Zn 42 (4 O) 2.87 0.51 0.26", "Ga 15 (4 O) 2.91 -0.26 0.01", "O 106 (Ga2Zn2) 3.02 0.47 0.01", "O 133 (Ga3Zn, was Ga3) 3.06 0.66 0.57", "O 73 (Ga3) 3.11 0.28 0.01", "O 109 (Ga2Zn2) 3.12 0.58 -0.02", "O 130 (Ga2Zn2) 3.12 0.46 -0.03", "O 138 (GaZn3) 3.24 0.40 -0.02", "O 159 (GaZn2) 3.33 0.10 0.11", "Ga 1 (4 O) 3.41 0.58 0.16", "O 157 (Ga2Zn2) 3.47 0.84 0.06", "Zn 37 (4 O) 3.50 0.45 -0.01", "Zn 68 (4 O) 3.51 -0.35 -0.32", "O 145 (Ga2Zn) 3.71 -0.26 -0.10", "Ga 9 (4 O) 3.80 -0.07 -0.03", "Ga 0 (5 O) 3.89 -0.08 0.01", "O 141 (Ga2Zn2) 3.92 0.21 0.11"]}, "initial-state_shifts_in_r²SCAN_of_the_cell's_89_O": {"mean_change_from_the_perfect_film_of_the_17_within_4_Å_eV": 0.02, "greatest_eV": {"here": 1.17, "at_the_same_sites_in_the_perfect_film": 1.13}, "number_over_+0.8_eV": {"here": 4, "at_the_same_sites_in_the_perfect_film": 2}}, "mean_seconds_for_one_hole_on_16_vCPUs,_with_the_last_two_starting_from_r²SCAN's_orbitals": {"the start in PBEsol": 315, "r²SCAN": 428, "LAK": 399, "HSE06": 3061}, "run_times": ["r²SCAN ground state, with core levels and field gradients, in VASP, 2 runs (162 to 163 atoms): 352 to 392 s each on 16 vCPUs (AMD EPYC, Intel Xeon).", "single points with a core hole in r²SCAN, then LAK, then HSE06, in VASP, 3 runs (163 atoms): 3,351 to 5,040 s each on 16 vCPUs (AMD EPYC).", "LAK ground state, with core levels and field gradients, in VASP (163 atoms): 481 s on 16 vCPUs (AMD EPYC).", "HSE06 ground state, with core levels and field gradients, in VASP (163 atoms): 4,093 s on 16 vCPUs (AMD EPYC)."]}